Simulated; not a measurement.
{"formula": "Hf3Co8Cu", "space_group": "R3m", "property": "pair of antisites", "of": {"defect": "Cu and Hf on each other's sites", "charge": 0}, "method": {"name": "r²SCAN supercell, relaxed in a fixed cell", "program": "dft", "known_error": "It wasn't checked against measurement; in our tests larger cells changed it by up to 0.52 eV, and may change it by more where the two atoms aren't neighbours or leave their sites."}, "notes": ["Two nearby atoms of unlike elements, from among Co, Cu and Hf, were exchanged in a ferromagnetic supercell of 48 atoms that repeats every 9.6 Å, and all atoms were relaxed in the fixed cell.", "An element's sites are numbered in the order in which the structure lists them.", "The values leave out spin–orbit coupling.", "The remaining notes are on the crystal's structure and ground state.", "r²SCAN puts the magnetic metals Cr, Fe and Co too low in energy beside many of their compounds, so one that has been made can seem unstable, most of all where that element is among its competing phases.", "r²SCAN can give a metal moments that are too large, or that the real one lacks, and can choose the wrong order."], "structure": {"cell": {"a": 4.816, "c": 23.523}, "sites": [["Hf", "3a", 0, 0, 0], ["Hf", "3a", 0, 0, 0.129], ["Hf", "3a", 0, 0, 0.5144], ["Co", "3a", 0, 0, 0.3171], ["Co", "3a", 0, 0, 0.8175], ["Co", "9b", 0.1666, 0.8334, 0.4], ["Co", "9b", 0.1652, 0.8348, 0.9016], ["Cu", "3a", 0, 0, 0.6343]], "relaxed_in": "r²SCAN", "starting_structure": "a calculated one from the Alexandria database"}, "values": {"energy_to_exchange_two_nearby_atoms_eV": -0.77}, "ground_state": {"method": "r²SCAN", "program": "dft", "energy_above_hull_meV_per_atom": 38, "magnetic_order": "ferromagnetic"}, "notes_on_the_results": {"notes": ["The cheapest pair is Cu–Hf3 (2.82 Å), whose exchange takes −0.77 eV. Since that is below zero, the crystal is lower with some atoms exchanged than in this order.", "The mean distance to the atoms that were nearest to each site goes from 2.83 to 2.87 Å with Hf on Cu's site (3 Hf, 1 Cu and 12 Co, which end at 2.77 to 3.08 Å) and from 2.87 to 2.82 Å with Cu on Hf3's site (4 Hf and 12 Co).", "It changes the crystal's net moment by +0.54 μB.", "A learned potential (PET-OMat) gave DFT its first guesses, and found no other low minimum by pushing the atoms around this pair, leaving aside any in which it goes back. Also relaxed: Cu–Hf2 (4.71 Å), 0.50 eV higher; another Cu–Hf2 (4.71 Å), 0.50 eV higher; Co4–Cu (2.87 Å), 1.04 eV higher; Co1–Cu (2.81 Å), 1.07 eV higher; Co2–Cu (4.50 Å), 1.10 eV higher; Co3–Cu (2.71 Å), 1.11 eV higher; Co2–Cu (4.31 Å), 1.12 eV higher; Cu–Hf1 (2.88 Å), 1.40 eV higher. That comparison is only on the relaxation's coarser k-points. Further pairs were relaxed only with that potential, which puts Co4–Hf3 (2.72 Å), Co1–Hf2 (4.41 Å), Co3–Hf2 (2.82 Å) and 12 more higher, though it can misrank them."]}, "run_times": {"this_property": ["The learned potential PET-OMat, relaxations of a supercell with an antisite pair (48 atoms, 24 defect positions): 32 s on 16 vCPUs (Intel Xeon).", "r²SCAN relaxation in a fixed cell, 10 runs (48 atoms, 3×3×3 k-mesh, spin-polarised): from 75 s to 3.2 min (both of those: 5 steps) on 16 vCPUs, summing to 20 min.", "r²SCAN single point, 25 runs (spin-polarised): from 49 s (48 atoms, 3×3×3 k-mesh) to 4.3 min (48 atoms, 6×6×6 k-mesh) on 16 vCPUs, summing to 44 min.", "r²SCAN single point (12 atoms, 108 k-points, spin-polarised): 25 s on 4 vCPUs (Intel Xeon).", "Together these used 17 vCPU-hours.", "Its runs, timed or not, include those on the perfect crystal."]}}